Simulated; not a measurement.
{"formula": "CsYCoCl6", "space_group": "C2", "property": "refractive index and optical absorption", "method": {"name": "r²SCAN+U+rVV10 by independent particles, moved to HSE06's gap, without excitons, local fields, phonons or spin–orbit coupling", "program": "dft", "known_error": "We have no test on magnets, and in our tests on 54 other crystals with direct gaps over 1.2 eV, it missed the refractive index measured below the gap by 3% on average."}, "notes": ["In a magnet one shift for all transitions is crude, and those within an ion's own shell, which colour many such crystals, are missing.", "The onsets share the error of HSE06's gap. In our tests on 44 magnetic insulators of 3d metals, HSE06 missed the measured gap, mostly an edge of absorption, by 0.7 eV on average, and was usually too wide.", "Coordinates of k are in the reciprocal axes of the conventional cell.", "The remaining notes are on the crystal's structure and ground state.", "The crystal's structure is within 0.1 Å of space group P312.", "In our tests on five chlorides and bromides, the gap in r²SCAN with a U was up to 1.5 eV too narrow.", "r²SCAN+U+rVV10 can choose the wrong magnetic order, or give one to a crystal that really has none.", "With a U, an order of the d orbitals can distort a crystal far more than it really does."], "caution": "Some of these results are doubtful; see the notes after them.", "values": {"refractive_index_at_long_wavelengths": 1.65, "electronic_permittivity": 2.74, "refractive_index_at_589_nm": 1.68, "refractive_index_at_589_nm_by_polarisation": {"along c": 1.67, "along a": 1.68, "along b": 1.68}, "birefringence_at_long_wavelengths": 0.011, "birefringence_at_589_nm": 0.012, "abbe_number": 40, "onset_of_direct_absorption_at_1_per_μm_eV": 4.71, "onset_above_band_gap_eV": 0.12, "onset_of_direct_absorption_at_10_per_μm_eV": 5.84, "direct_absorption_at_589_nm_per_μm": 0, "efficiency_of_an_ideal_solar_cell_0.5_μm_thick_by_direct_absorption_percent": 0.0}, "structure": {"cell": {"a": 6.581, "b": 11.46, "c": 7.728, "beta": 90.01}, "sites": [["Cs", "2a", 0, 0, 0], ["Y", "2b", 0, 0.6661, 0.5], ["Co", "2b", 0, 0.3335, 0.5], ["Cl", "4c", 0.1253, 0.4902, 0.3084], ["Cl", "4c", 0.1679, 0.1889, 0.3123], ["Cl", "4c", 0.1978, 0.8207, 0.3117]], "relaxed_in": "r²SCAN+U+rVV10 (U = 2.3 eV on Co)", "starting_structure": "a calculated one from the Alexandria database"}, "ground_state": {"method": "r²SCAN+U+rVV10", "program": "dft", "energy_above_hull_meV_per_atom": 53, "magnetic_order": "ferromagnetic", "kind_of_order_is_decided_in_this_method": false}, "notes_on_the_results": {"notes": ["Every transition is moved up by 1.05 eV, which makes the least direct gap 4.68 eV, as in HSE06. The band gap in HSE06 is 4.58 eV, and without a phonon or the flip of a spin nothing is absorbed between the two.", "The transition across r²SCAN+U+rVV10's least direct gap, at the zone-boundary point k = (0, 0, 0.5), is weak: its Kane energy 2|p|²/m is 0.02 eV, as a mean over polarisations. The first transition at that point whose mean Kane energy is 1 eV or more lies 2.30 eV higher.", "Some polarisation reaches 1 per μm at 4.69 eV, but from 4.80 to 5.08 eV none does, and only at 5.16 eV do they all. The first polarisation lies at 15° from a and the last at 15° from c, 61° apart. In between, the strongest absorption falls back to 0.00 per μm, at 5.03 eV.", "Up to 12 eV, the mean ε₂, smoothed by 0.1 eV, has peaks of 0.73 at 6.0 eV, 2.7 at 7.5 eV, 3.8 at 9.3 eV and 3.2 at 10.9 eV.", "A weaker band lies below the main absorption, and the onset at 1 per μm may be either's.", "The remaining notes are on the crystal's structure and ground state.", "The crystal's relaxation began in space group P312 with 9 atoms in the primitive cell, and didn't keep that symmetry.", "The magnetic order is undecided, since the lowest states are too close to rank with confidence."]}, "run_times": {"this_property": ["HSE06 single point with band energies (9 atoms, 3×3×3 k-mesh, bands at 8 k-points, spin-polarised): 71 s on 16 vCPUs (Intel Xeon).", "r²SCAN+U+rVV10 single point with independent-particle optics (9 atoms, 180 k-points, 102 bands, k·p interpolation between the k-points, spin-polarised): 94 s on 16 vCPUs (Intel Xeon).", "r²SCAN+U+rVV10 single point with independent-particle optics (9 atoms, 180 k-points, 1 k-point for the optics, 35 empty bands, spin-polarised): 96 s on 16 vCPUs (Intel Xeon).", "Together these used 70 vCPU-minutes."]}}